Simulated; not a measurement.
{"formula": "Cs4AuCl3", "space_group": "Cmmm", "property": "Bader charges", "method": {"name": "r²SCAN+rVV10, with Bader's analysis of the density", "program": "our DFT code", "known_error": "In our tests on over 100 crystals, our DFT code's and VASP's mean charges of an element differed by 0.01 e in the median, and by about 0.3 e at most, in perchlorates, where our DFT code's match a calculation with all the electrons."}, "notes": ["A Bader charge is not an oxidation state: in a salt it's usually smaller, and in an alloy it also counts how the atoms share the space.", "Our own script averages the atoms' charges, and gives any maximum of the density on a bond between two like atoms of a non-metal or metalloid to those atoms.", "The values leave out spin–orbit coupling.", "The remaining notes are on the crystal's structure and ground state.", "In our tests on compounds of Rh, Ir, Pd, Pt or Au with oxygen or a halogen, the gap in r²SCAN+rVV10 was typically 30 to 50% narrower than HSE06's, which may itself be too wide."], "structure": {"cell": {"a": 9.898, "b": 13.951, "c": 4.917}, "sites": [["Cs", "4g", 0.2427, 0, 0], ["Cs", "4j", 0, 0.2468, 0.5], ["Au", "2c", 0.5, 0, 0.5], ["Cl", "2d", 0, 0, 0.5], ["Cl", "4e", 0.25, 0.25, 0]], "relaxed_in": "r²SCAN+rVV10", "starting_structure": "a calculated one from the Alexandria database"}, "values": {"mean_charges_e": {"Cs": 0.83, "Au": -0.78, "Cl": -0.85}, "mean_basin_volumes_Å3": {"Cs": 39.9, "Au": 49.2, "Cl": 40.0}}, "ground_state": {"method": "r²SCAN+rVV10", "program": "our DFT code", "energy_above_hull_meV_per_atom": 60, "magnetic_order": "none"}, "notes_on_the_results": {"notes": ["The basins leave out 3% of the cell, where the density is under 0.001 electrons per bohr³."]}, "run_times": {"this_property": ["Our DFT code, r²SCAN+rVV10 single point with Bader charges (8 atoms, 120 k-points): 29 s on 4 vCPUs (Intel Xeon)."]}}